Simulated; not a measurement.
{"formula": "PdGeO4", "space_group": "C2/m", "property": "point defect", "of": {"defect": "interstitial Ge"}, "method": {"name": "r²SCAN+rVV10 supercell at one k-point, searched from several starting structures in PBEsol, corrected for its size, and set against HSE06's band edges", "program": "VASP 6.6.1, with our DFT code for the band edges and the permittivity, and pydefect 0.10.1 for the correction"}, "notes": ["Charges from +4 to 0 were calculated, in a supercell of 72 atoms whose images lie 9.9 Å apart. There, at one mean-value k-point, away from Γ, VASP relaxed 20 defect structures with PBEsol, and then, with r²SCAN+rVV10, the best at each charge that the defect held. A relaxation stops, often at its first step in the second functional, once it is predicted to gain under 4 meV more in the first or 8 meV in the second, and that gain is counted. One that runs out of steps may have up to 50 meV left. The size correction (after Kumagai and Oba) uses a static permittivity of 3.7 to 14.9 by axis.", "The remaining notes are on the crystal's structure and ground state.", "In our tests on compounds of Rh, Ir, Pd, Pt or Au with oxygen or a halogen, the gap in r²SCAN+rVV10 was typically 30 to 50% narrower than HSE06's, which may itself be too wide."], "caution": "Some of these results are doubtful; see the notes after them.", "structure": {"cell": {"a": 8.943, "b": 2.937, "c": 5.132, "beta": 101}, "sites": [["Pd", "2a", 0, 0, 0], ["Ge", "2d", 0, 0.5, 0.5], ["O", "4i", 0.1097, 0, 0.3792], ["O", "4i", 0.3891, 0, 0.1441]], "relaxed_in": "r²SCAN+rVV10", "starting_structure": "a calculated one from the Alexandria database"}, "values": {"host_band_gap_eV": 3.11, "stable_charges": [4, 3, 2], "further_charges_may_be_stable": true, "transition_levels": [{"charges": "+4/+3", "above_valence_band_eV": 1.27, "below_conduction_band_eV": 1.84, "kind": "electron localised at the defect"}, {"charges": "+3/+2", "above_valence_band_eV": null, "below_conduction_band_eV": null}], "formation_energy_with_fermi_level_at_valence_band_top_eV": {"+4": -4.82, "+3": -3.55, "+2": null}, "formation_energy_with_fermi_level_in_mid_gap_eV": 1.12, "growth_for_these_energies": {"chemical_potentials_from_elements_at_0_K_eV": {"Ge": -5.17}, "in_equilibrium_with": ["the phases into which the crystal would decompose, in its place", "solid GeO₂ from the Materials Project", "solid PdO₂ (structure by analogy)", "solid Pd₂O₃ from OQMD"]}, "unpaired_electrons": {"+4": 0, "+3": 1}, "capture_of_a_carrier": {"charge_before": 3, "captures": "hole", "zero_phonon_line_eV": 1.27, "relaxation_energy_eV": 0.49, "mean_phonon_energy_meV": 62, "huang_rhys_factor": 7.8, "classical_barrier_to_nonradiative_capture_eV": 0.31, "emission_peak_if_radiative_eV": 0.78, "emission_width_at_300_K_eV": 0.45}}, "ground_state": {"method": "r²SCAN+rVV10", "program": "our DFT code", "energy_above_hull_meV_per_atom": 95, "magnetic_order": "none"}, "notes_on_the_results": {"notes": ["Aligned by the mean electrostatic potential, HSE06's valence-band top lies 0.95 eV below r²SCAN+rVV10's, and its conduction-band bottom 0.36 eV above r²SCAN+rVV10's, whose gap is 1.79 eV with the supercell's settings. Unless it is said below, a deep level stays put while those edges move, so its depth changes by that edge's shift.", "At the level (+4/+3) the electron is localised on a single Pd (one with 6 O neighbours). Its energy is taken from the orbital that it fills, in the distorted cell with that orbital empty, since r²SCAN would spread it out, and moves with the conduction-band bottom from r²SCAN to HSE06. The level (+3/+2) isn't given: a further electron may well be held like the one before it, but this method can't show how deeply. It isn't known whether the defect can turn negative.", "At a charge of +4, it has 4 O at 1.79 Å, and one Ge atom has moved 1.6 Å away from it. At a charge of +3 the defect has the localised electron. 49% of its orbital is on one Pd, with 34% in all on three O nearby. The Pd's 6 bonds to O, of 1.96 to 2.05 Å, change by between −0.01 and +0.17 Å.", "By these energies the crystal can't form from O₂ at 1000 K and 1 bar (−1.10 eV for O), so, of the growths that its competing phases allow, the one that needs the least of that gas is taken, whether or not it is the best. These energies put the crystal 95 meV per atom above its competing phases of other formulas, so it is taken as level with them, which narrows the chemical potentials' range or fixes them. From its element at 0 K, whatever else that would form, it costs 5.17 eV less.", "At a charge of +3 the defect can capture a hole from the valence-band top, which frees 1.27 eV. The atoms then move, by 1.4 amu^½ Å in mass-weighted distance, and give 0.49 eV to phonons, so the emission peaks at 0.78 eV. By the forces that set off that motion, the phonons' mean energy is 62 meV, and so the Huang–Rhys factor is 7.8. That makes the band 0.41 eV wide at half its height in the cold, and 0.45 eV at 300 K. The two states' parabolas cross 0.31 eV up, which is the classical barrier to capture without light. Any error in HSE06's gap passes into these energies. Stiff modes rule the phonons' mean energy, so the Huang–Rhys factor is a lower bound. In our tests in GaN, this method's emission peaks were 0.15 to 0.9 eV too low.", "These further numbers aren't settled. States at a charge of +2, +1 and 0 aren't counted, since this method can't put a further, loosely held electron on the same footing as the trapped first one. If they are counted, then by r²SCAN+rVV10's own states, at +4, +3, +2, +1 and 0, without the trapped one, the metastable (+2/+1) lies 1.00 eV below the conduction-band bottom, the metastable (+1/0) lies 0.90 eV below the conduction-band bottom, (+3/0) lies 0.22 eV below the conduction-band bottom and (+3/+2) lies 1.24 eV inside the conduction band. A carrier in a wide orbital is counted from its band edge there, and moves with it from r²SCAN to HSE06. The energy of so spread an electron depends on the cell. At its one k-point, the perfect crystal's lowest empty level lies 0.27 eV above the conduction-band bottom.", "By this method an electron also traps itself in the perfect crystal, by 0.22 eV, so no more than the rest of its depth binds it to the defect. Whether a charge more negative than +2 is stable isn't known, since that turns on an energy that this method can't give.", "These numbers aren't settled, and are only for information. With the Fermi level at the valence-band top, the formation energy came out at −0.69 eV or less at a charge of +2, 2.17 eV or less at +1 and 5.11 eV or less at 0. A bound isn't a run's energy, but that of the next charge with a weakly bound carrier added.", "With the Fermi level less than 1.20 eV above the valence-band top its energy is below zero, so it would form until it had pushed the Fermi level back. No growth is in equilibrium with so unstable a crystal. Its own atoms' chemical potentials are on average 0.09 eV higher than those that are used, and one element's may be many times that, which would shift the formation energies, but not the levels.", "The size correction reaches 2.8 eV, so the energy at a charge of +4 is less sure. Only its likeliest places were calculated, so a lower one may have been missed. Only the nearest neighbours are listed, so longer bonds may be left out. In such a compound of Pd, HSE06's gap may be too wide as well as too narrow, and the levels' depths err with it. The edges' error also passes into the formation energies of charged states, and of those with a shallow or localised carrier."], "on_the_method": {"known_error": "This sort of defect wasn't checked systematically, but donors' levels deeper than 0.1 eV were 0.4 eV from measured ones on average, and anion vacancies' 0.6 eV; formation energies were 0.5 eV off for Schottky and Frenkel pairs, nearly all in halides, and a like calculation of neutral oxygen vacancies was 0.8 eV off."}}, "run_times": {"this_property": ["Our DFT code, r²SCAN single point, 2 runs (6 atoms): 5 s (128 k-points) and 9 s (648 k-points) on 4 vCPUs (AMD EPYC).", "Our DFT code, r²SCAN single point with band energies, 3 runs (6 atoms, 128 k-points): from 6 s (bands at 45 k-points) to 8 s (bands at 235 k-points) on 4 vCPUs (AMD EPYC), summing to 20 s.", "Our DFT code, HSE06 single point with band energies (6 atoms, 128 k-points, bands at 4 k-points): 43 s on 16 vCPUs (AMD EPYC).", "Our DFT code, r²SCAN single point with band energies (6 atoms, 288 k-points, bands at 4 k-points): 7 s on 4 vCPUs (AMD EPYC).", "Our DFT code, r²SCAN DFPT Γ-point phonons, permittivity and Born charges with their ground state (6 atoms, 240 k-points, further k-points of its own for the field's response): 17 s on 16 vCPUs (AMD EPYC).", "pydefect, finite-size charge corrections, 23 runs: 2 to 4 s each on 4 vCPUs, summing to 60 s.", "Its runs, timed or not, include those on the perfect crystal, and any on an element, but not those behind its hull of competing phases."]}}